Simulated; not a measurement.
{"formula": "Na2Ba6Cr2Ru2O17", "space_group": "P6_3/mmc", "property": "magnetic ordering temperature, exchange couplings and magnons", "method": {"name": "r²SCAN linear response, with a classical Monte Carlo", "program": "The DFT code and UppASD 6.0.2"}, "notes": ["These values belong to the calculated collinear order, which may well not be the real one, and another order would have others.", "The spins are turned slightly, with all the electrons free to relax, and the energy is mapped on E = −Σ J e·e over pairs of unit vectors, so a positive J favours parallel spins.", "The model leaves out anisotropy, which can hold a collinear order against a small gain.", "The Curie–Weiss temperature is much rougher than an ordering temperature, and can have the wrong sign where couplings compete.", "A coupling's neighbours are the number of such pairs that an atom of its first site has, on average.", "An element's sites are numbered as they come in the structure.", "The remaining notes are on the crystal's structure and ground state.", "r²SCAN can choose the wrong magnetic order, or give one to a crystal that really has none."], "caution": "Some of these results are doubtful; see the notes after them.", "structure": {"cell": {"a": 5.836, "c": 29.645}, "sites": [["Na", "4e", 0, 0, 0.1244], ["Ba", "2a", 0, 0, 0], ["Ba", "2b", 0, 0, 0.25], ["Ba", "4f", "1/3", "2/3", 0.0928], ["Ba", "4f", "1/3", "2/3", 0.6789], ["Cr", "4f", "1/3", "2/3", 0.5523], ["Ru", "4f", "1/3", "2/3", 0.2046], ["O", "4f", "1/3", "2/3", 0.0042], ["O", "6h", 0.4875, -0.025, 0.25], ["O", "12k", 0.1774, 0.3548, 0.1702], ["O", "12k", 0.1764, 0.3528, 0.5732]], "relaxed_in": "r²SCAN", "starting_structure": "a measured one from the Crystallography Open Database"}, "values": {"neel_temperature_K": null, "mean_field_temperature_K": null, "curie_weiss_temperature_K": -232, "model_keeps_the_order": false, "magnon_bandwidth_meV": null, "mean_spins_with_what_they_induce_μB": {"Cr": 0.98, "Ru": 2.8}, "chief_couplings": [{"pair": "Ru–Ru", "distance_Å": 2.69, "neighbours": 1, "spins": "opposed", "J_meV": -51.8}, {"pair": "Ru–Ru", "distance_Å": 5.84, "neighbours": 6, "spins": "67% opposed", "J_meV": -2.0}, {"pair": "Cr–Cr", "distance_Å": 4.58, "neighbours": 2, "spins": "parallel", "J_meV": 0.48}, {"pair": "Cr–Cr", "distance_Å": 4.58, "neighbours": 1, "spins": "opposed", "J_meV": -0.29}, {"pair": "Cr–Cr", "distance_Å": 5.84, "neighbours": 4, "spins": "opposed", "J_meV": 0.42}, {"pair": "Cr–Cr", "distance_Å": 5.84, "neighbours": 2, "spins": "parallel", "J_meV": -0.18}, {"pair": "Cr–Ru", "distance_Å": 5.64, "neighbours": 2, "spins": "opposed", "J_meV": -2.1}, {"pair": "Cr–Ru", "distance_Å": 5.64, "neighbours": 1, "spins": "parallel", "J_meV": 0.3}]}, "ground_state": {"method": "r²SCAN", "program": "dft", "energy_above_hull_meV_per_atom": 0, "magnetic_order": "antiferromagnetic"}, "notes_on_the_results": {"notes": ["In this calculation it is an insulator, with a gap of 0.42 eV. That is judged on a k-mesh, between whose points so narrow a gap may close. The moment on O3 (0.24 μB) counts as induced, and not as a spin. Induced moments are by Hirshfeld's partitioning.", "All of one atom's couplings add up to: Cr +4.14, Ru +60.1 meV. In such a sum each counts as positive where it favours this order. The model fades them out between 7 and 14 Å, and each sum is of the faded ones, though the chief couplings are given whole. Pairs that the crystal's symmetry relates have different couplings in this order, which no Heisenberg model on a rigid lattice would give. The couplings are therefore averaged for all but the magnons, and then add up to: Cr +1.24, Ru +57.0 meV. In the model, parallel spins lie 32 meV per spin above this order, with the structure held.", "Cooled in UppASD, the model ends in a spiral or canted state, 0.54 meV per spin below this order. That gain is 3.6% of the cooled state's energy. In that state the Ru–Ru pairs at 5.84 Å that are parallel in this order have a mean cosine of −0.40, and the Ru–Ru pairs at 5.84 Å that are opposed in this order have a mean cosine of −0.40.", "In a classical Monte Carlo (UppASD) it is disordered even at a twenty-fifth of the 221 K of mean field, so no ordering temperature or magnons are given. Its couplings of over a twentieth of the strongest join the spins only into small groups.", "The response is on a k-mesh of 18 points, with a smearing of 0.05 eV.", "With the same couplings, quantum spins that all had one S would have mean-field and Curie–Weiss temperatures (S + 1)/S times as large as these classical ones. But the model's moments differ in size, and if the real spins do too, no such factor holds.", "For Cr, Mn, Fe and Ni, r²SCAN's couplings are usually too strong (judging by Alaei et al., arXiv:2504.15764). Classical spins order too low, which partly hides that in the temperature.", "The remaining notes are on the crystal's structure and ground state.", "In its magnetic order, a distortion shifts atoms by up to 0.05 Å, which is averaged out in the structure that is given.", "Without a U, the gap in r²SCAN of a compound with moments on an open d shell can be several times too narrow.", "The ground state leaves out spin–orbit coupling, which is strong on Ru, and can change or remove the moments, and with them the order and any gap."]}, "run_times": {"this_property": ["r²SCAN single point (116 atoms, 15 k-points, spin-polarised, light settings): 50 s on 16 vCPUs (AMD EPYC).", "r²SCAN single point with exchange couplings (116 atoms, 18 k-points, spin-polarised): 15 min on 60 vCPUs (Intel Xeon).", "UppASD, classical Heisenberg Monte Carlo temperature scan with the model's ground state and spin waves (16 spins and 804 couplings per cell, supercells of some thousands of spins): 2.2 min on 2 vCPUs (AMD EPYC).", "Together these used 16 vCPU-hours."]}}